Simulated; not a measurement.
{"formula": "Sr4AgF10", "space_group": "R-3m", "property": "a calculation that gave no result", "of": {"calculation": "magnetocrystalline anisotropy", "settings": {"functional": "r2SCAN", "self-consistent": true}}, "method": {"name": "magnetocrystalline anisotropy, for the crystal as relaxed in r²SCAN", "program": "dft"}, "notes": ["The remaining notes are on the crystal's structure and ground state.", "r²SCAN can choose the wrong magnetic order, or give one to a crystal that really has none."], "caution": "The crystal's structure or ground state is in some doubt; see the notes after the results.", "structure": {"cell": {"a": 4.109, "c": 47.955}, "sites": [["Ag", "3a", 0, 0, 0], ["Sr", "6c", 0, 0, 0.2014], ["Sr", "6c", 0, 0, 0.3954], ["F", "6c", 0, 0, 0.0443], ["F", "6c", 0, 0, 0.1492], ["F", "6c", 0, 0, 0.2538], ["F", "6c", 0, 0, 0.3462], ["F", "6c", 0, 0, 0.4481]], "relaxed_in": "r²SCAN", "starting_structure": "a calculated one from the Alexandria database"}, "ground_state": {"method": "r²SCAN", "program": "dft", "energy_above_hull_meV_per_atom": 47, "magnetic_order": "ferromagnetic", "kind_of_order_is_decided_in_this_method": false}, "notes_on_the_results": {"notes": ["The anisotropy is not settled, since with spin–orbit coupling it is left with under 0.1 eV of gap. The finest k-mesh has 100 points, with a smearing of 0.05 eV.", "The remaining notes are on the crystal's structure and ground state.", "The magnetic order is undecided, since the lowest states are too close to rank with confidence.", "Without a U, the gap in r²SCAN of a compound with moments on an open d shell can be several times too narrow."]}, "run_times": {"this_calculation": ["r²SCAN single point with force-theorem magnetic anisotropy, stopped by an error (15 atoms, 100 k-points, spin-polarised): 43 s on 16 vCPUs (AMD EPYC).", "r²SCAN single point (15 atoms, 100 k-points, spin-polarised): 46 s on 4 vCPUs (AMD EPYC).", "pymatgen, Ewald sums of magnetic dipoles: 1 s on 4 vCPUs (Intel Xeon).", "r²SCAN+SOC single point (15 atoms, 100 k-points): 55 s on 16 vCPUs (AMD EPYC).", "Together these used 29 vCPU-minutes."]}}